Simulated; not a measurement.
{"formula": "CuHgPaTe3", "space_group": "P2_1/m", "property": "band gap", "method": {"name": "HSE06, without phonons or spin–orbit coupling, but for the values that name the coupling", "program": "dft", "known_error": "In our three tests on gaps that end in an empty f level, HSE06 without spin–orbit coupling lay 0 to 1.1 eV above the measured optical gap."}, "notes": ["HSE06's band edges were sought on its k-mesh, at points where the ground state's bands lie at or near their edges, and where its own levels pointed to a narrower gap. So a place that symmetry doesn't fix is usually taken from those bands, and is only rough.", "The change that spin–orbit coupling makes to the gap is from HSE06 made self-consistent with it.", "Coordinates of k are in the reciprocal axes of the conventional cell.", "The remaining notes are on the crystal's structure and ground state.", "Few compounds of Pa have been made, so a missing competing phase is likelier than usual.", "The ground state's two gaps alone don't show whether spin–orbit coupling has inverted the bands."], "caution": "Some of these results are doubtful; see the notes after them.", "structure": {"cell": {"a": 9.818, "b": 4.206, "c": 10.073, "beta": 111.5}, "sites": [["Cu", "2e", 0.0901, 0.25, 0.109], ["Hg", "2e", 0.2178, 0.25, 0.7534], ["Pa", "2e", 0.69, 0.25, 0.665], ["Te", "2e", 0.1116, 0.25, 0.375], ["Te", "2e", 0.5382, 0.25, 0.3369], ["Te", "2e", 0.8026, 0.25, 0.9757]], "relaxed_in": "r²SCAN+rVV10", "starting_structure": "a calculated one from the Alexandria database"}, "values": {"band_gap_eV": 0.87, "gap_type": "indirect", "valence_top_at": "near k = (0.33, 0.13, 0.25)", "conduction_bottom_at": "near k = (0.26, 0, −0.35)", "least_direct_gap_eV": 0.93, "least_direct_gap_at": "zone-boundary point k = (0, 0, 0.5)", "band_gap_with_spin_orbit_eV": 0.69, "least_direct_gap_with_spin_orbit_eV": 0.74}, "ground_state": {"method": "r²SCAN+rVV10", "program": "dft", "energy_above_hull_meV_per_atom": 76, "band_gap_eV": 0.4, "band_gap_with_spin_orbit_eV": 0.25, "magnetic_order": "none"}, "notes_on_the_results": {"notes": ["In so narrow a gap the coupling may have inverted the bands, which this calculation doesn't check."]}, "run_times": {"this_property": ["HSE06 single point with band energies (12 atoms, 48 k-points, bands at 6 k-points): 3.2 min on 32 vCPUs (Intel Xeon).", "HSE06 single point with band energies, 2 runs (12 atoms, bands at 8 k-points): 2.7 min (12 k-points) and 4.0 min (30 k-points) on 16 vCPUs (Intel Xeon).", "HSE06 single point (12 atoms, 48 k-points): 95 s on 32 vCPUs (Intel Xeon).", "HSE06 single point, 2 runs (12 atoms): 45 s (12 k-points) and 3.7 min (30 k-points) on 16 vCPUs (Intel Xeon).", "HSE06+SOC single point with band energies, 4 runs (12 atoms, 30 k-points): from 35 min (bands at 2 k-points) to 3.6 h (bands at 14 k-points) on 16 vCPUs (Intel Xeon), summing to 7.5 h.", "Together these used 126 vCPU-hours."]}}